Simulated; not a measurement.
{"formula": "BaHfCl6", "space_group": "C2/c", "property": "refractive index and optical absorption", "method": {"name": "r²SCAN+rVV10 by independent particles, moved to HSE06's gap, without excitons, local fields, phonons or spin–orbit coupling", "program": "dft", "known_error": "In our tests on 54 crystals with direct gaps over 1.2 eV, it missed the refractive index measured below the gap by 3% on average, while Abbe numbers were about a quarter too high, and absorption near the edge was often only half the measured."}, "notes": ["The onsets rest on HSE06's gap, which is too narrow in such halides, and leave out excitons, which lower a real edge and so take back part of that error. In our tests on five, that gap lay from 1.5 eV under the measured edge of absorption to 0.3 above it.", "Coordinates of k are in the reciprocal axes of the conventional cell.", "The remaining notes are on the crystal's structure and ground state.", "The gap of a halide in r²SCAN+rVV10 is typically 25 to 35% too narrow, by our tests."], "values": {"refractive_index_at_long_wavelengths": 1.82, "electronic_permittivity": 3.31, "refractive_index_at_589_nm": 1.85, "refractive_index_at_589_nm_by_polarisation": {"at 43° from c": 1.84, "along b": 1.84, "at 45° from a": 1.87}, "birefringence_at_long_wavelengths": 0.028, "birefringence_at_589_nm": 0.032, "abbe_number": 33, "onset_of_direct_absorption_at_1_per_μm_eV": 5.39, "onset_above_band_gap_eV": 0.17, "onset_of_direct_absorption_at_10_per_μm_eV": 5.62, "direct_absorption_at_589_nm_per_μm": 0, "efficiency_of_an_ideal_solar_cell_0.5_μm_thick_by_direct_absorption_percent": 0.0}, "structure": {"cell": {"a": 9.969, "b": 8.488, "c": 10.71, "beta": 92.08}, "sites": [["Ba", "4e", 0, 0.5247, 0.25], ["Hf", "4c", 0.25, 0.25, 0], ["Cl", "8f", 0.028, 0.1754, 0.9199], ["Cl", "8f", 0.1836, 0.2149, 0.2176], ["Cl", "8f", 0.18, 0.4723, 0.5015]], "relaxed_in": "r²SCAN+rVV10", "starting_structure": "a guess, made by putting other elements into another crystal's structure, and relaxing or resizing it with learned potentials"}, "ground_state": {"method": "r²SCAN+rVV10", "program": "dft", "energy_above_hull_meV_per_atom": 0, "magnetic_order": "none"}, "notes_on_the_results": {"notes": ["Every transition is moved up by 0.93 eV, which makes the least direct gap 5.26 eV, as in HSE06. The band gap in HSE06 is 5.22 eV, and without phonons nothing is absorbed between the two.", "The transition across r²SCAN+rVV10's least direct gap, at a point near k = (0.21, 0.04, −0.08), is weak: its Kane energy 2|p|²/m is 0.03 eV, as a mean over polarisations. The first transition at that point whose mean Kane energy is 1 eV or more lies 0.55 eV higher.", "Some polarisation reaches 1 per μm at 5.33 eV, and at 5.45 eV all of them do, a spread of 0.13 eV. The first polarisation lies at 39° from c and the last at 7° from a, 42° apart.", "Up to 12 eV, the mean ε₂, smoothed by 0.1 eV, has peaks of 4.3 at 6.4 eV and 5.3 at 9.1 eV."]}, "run_times": {"this_property": ["HSE06 single point with band energies (16 atoms, 16 k-points, bands at 5 k-points): 31 s on 16 vCPUs (Intel Xeon).", "r²SCAN+rVV10 single point with independent-particle optics (16 atoms, 48 k-points, 24-point k-mesh for the optics, 179 bands, k·p interpolation between the k-points): 1.8 min on 4 vCPUs (Intel Xeon).", "r²SCAN+rVV10 single point with independent-particle optics (16 atoms, 48 k-points, 1 k-point for the optics, 60 empty bands): 12 s on 16 vCPUs (AMD EPYC).", "Together these used 18 vCPU-minutes."]}}